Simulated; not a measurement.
{"formula": "CrSb3S8", "space_group": "R-3m", "property": "relaxed structure and formation energy", "method": {"name": "r²SCAN+rVV10", "program": "dft", "known_error": "On layered crystals in our tests, it missed measured formation enthalpies by 0.08 eV per atom and volumes by 1.9% on average. Its competing phases and elements may have used one too. Put on one zero, their energies agreed within 0.13 meV per atom in nine of ten, but about one magnetic run in fifty ended in another state."}, "notes": ["A learned potential took the relaxation's first steps, and DFT finished it. No distortion of lower symmetry was looked for, except any that an order of spins or orbitals brings, so the crystal may be unstable against one.", "The values with spin–orbit coupling rest on a further run, with no atom moved and the spins started along c. All the others leave it out.", "The hull is built from a list of measured and predicted phases of these elements, in the same method. Most of those were relaxed by a learned potential and then loosely by DFT, which in a few left the potential's cell as it was.", "In our tests the cohesive energies of 22 transition metals missed by 0.4 eV per atom on average, and a compound carries its elements' errors in proportion.", "The states at the Fermi level are averaged over about 0.1 eV.", "A label such as S1 counts that element's sites, in the structure's order.", "Our list of phases has no other structure of this formula, so none was compared.", "Without a U, r²SCAN+rVV10 can turn an insulating sulfide or selenide with moments into a metal, as r²SCAN did GaV₄S₈ in our tests, though most such metals had no gap in HSE06 either.", "r²SCAN+rVV10 can give a metal moments that are too large, or that the real one lacks, and can choose the wrong order."], "values": {"formation_energy_eV_per_atom": -0.383, "energy_above_hull_meV_per_atom": 46, "cohesive_energy_eV_per_atom": 3.45, "band_gap_eV": 0.0, "states_at_fermi_level_per_eV_per_atom": 0.25, "unenhanced_sommerfeld_coefficient_mJ_per_K2_per_mol_of_atoms": 0.59, "density_g_per_cm3": 4.2, "volume_Å3_per_atom": 22.21, "magnetic_order": "ferromagnetic", "kind_of_order_is_decided_in_this_method": true, "net_moment_μB_per_formula_unit": 1.93, "formation_energy_with_spin_orbit_eV_per_atom": -0.376, "band_gap_with_spin_orbit_eV": 0.0, "states_at_fermi_level_with_spin_orbit_per_eV_per_atom": 0.25, "dimensions_of_bonding": 2, "is_polar": false, "nearest_neighbours_Å": {"Cr–S": 2.41, "Sb–S": 2.58}, "neighbours": {"Cr": "6 S at 2.41 Å [CrS₆ octahedron]", "Sb": "6 S (4 at 2.58 and 2 at 2.61 Å) [SbS₆ octahedron, angles 83 to 97°]", "S1": "3 Sb at 2.61 Å", "S2": "1 Cr at 2.41 Å and 2 Sb at 2.58 Å"}, "shortest_distances_of_other_pairs_Å": {"Cr–Sb": 3.62, "Sb–Sb": 3.62}, "lowest_mixture_of_other_formulas": [{"formula": "Sb2S3", "space_group": "Pnma", "share_of_atoms": 0.417, "formation_energy_eV_per_atom": -0.319, "structure_is_from": "the Materials Project"}, {"formula": "CrSbS3", "space_group": "Pnma", "share_of_atoms": 0.417, "formation_energy_eV_per_atom": -0.712, "structure_is_from": "the Materials Project"}, {"formula": "S", "share_of_atoms": 0.167}], "energy_above_that_mixture_meV_per_atom": 46}, "structure": {"cell": {"a": 7.24, "c": 17.618}, "sites": [["Cr", "3a", 0, 0, 0], ["Sb", "9e", 0.5, 0, 0], ["S", "6c", 0, 0, 0.245], ["S", "18h", 0.1556, 0.8444, 0.0798]], "relaxed_in": "r²SCAN+rVV10", "before_relaxation": {"source": "a calculated one from the Alexandria database", "space_group": "R-3m", "cell": {"a": 7.326, "c": 20.003}, "sites": [["Cr", "3a", 0, 0, 0], ["Sb", "9e", 0.5, 0, 0], ["S", "6c", 0, 0, 0.2547], ["S", "18h", 0.1519, 0.8481, 0.0688]]}}, "notes_on_the_results": {"notes": ["Through its 6 S, Cr shares edges with 6 Sb. Through its 6 S, Sb shares edges with 2 Cr and 4 Sb.", "The strongest bonds, judged by their lengths, form layers, and the shortest contact between those is S–S at 3.50 Å.", "The formation energy is relative to antiferromagnetic bcc Cr, rhombohedral Sb and orthorhombic S₈."]}, "run_times": {"relaxation_and_ground_state": ["The learned potential PET-OMat, first guess at the structure, which DFT may not use (12 atoms): 13 s on 4 vCPUs (AMD EPYC).", "r²SCAN+rVV10 single point, 6 runs (12 atoms): from 10 s (5×5×5 k-mesh, light settings) to 17 s (128 k-points, spin-polarised, light settings) on 4 vCPUs (AMD EPYC), summing to 83 s.", "r²SCAN+rVV10 single point, 11 runs (spin-polarised, light settings): from 6 s (12 atoms, 128 k-points) to 21 s (48 atoms, 49 k-points) on 16 vCPUs (AMD EPYC), summing to 2.3 min.", "r²SCAN+rVV10 relaxation, 6 runs (spin-polarised): from 10 s (12 atoms, 5×5×5 k-mesh, 2 steps) to 84 s (48 atoms, 121 k-points, 5 steps) on 16 vCPUs (AMD EPYC), summing to 3.5 min.", "r²SCAN+rVV10 single point with band energies (12 atoms, 484 k-points, bands at 101 k-points, spin-polarised): 32 s on 16 vCPUs (AMD EPYC).", "r²SCAN+rVV10 single point with density of states (12 atoms, 4×4×4 k-mesh, 8×8×8 k-mesh for the density of states, spin-polarised): 16 s on 16 vCPUs (AMD EPYC).", "r²SCAN+rVV10+SOC single point with density of states (12 atoms, 4×4×4 k-mesh, 8×8×8 k-mesh for the density of states): 3.1 min on 16 vCPUs (AMD EPYC).", "Together these used 2.7 vCPU-hours."]}}